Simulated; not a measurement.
{"formula": "Rb4NaMn3Br12", "space_group": "Im-3m", "property": "Bader charges", "method": {"name": "r²SCAN+U+rVV10 (U = 1.7 eV on Mn), with Bader's analysis of the density", "program": "our DFT code", "known_error": "In our tests on over 100 crystals, our DFT code's and VASP's mean charges of an element differed by 0.01 e in the median, and by about 0.3 e at most, in perchlorates, where our DFT code's match a calculation with all the electrons."}, "notes": ["A Bader charge is not an oxidation state: in a salt it's usually smaller, and in an alloy it also counts how the atoms share the space.", "Our own script averages the atoms' charges, and gives any maximum of the density on a bond between two like atoms of a non-metal or metalloid to those atoms.", "Electrons between the atoms, as in an electride, count as an atom's unless the density has a maximum there.", "The remaining notes are on the crystal's structure and ground state.", "r²SCAN+U+rVV10 can choose the wrong magnetic order, or give one to a crystal that really has none."], "caution": "The crystal's structure or ground state is in some doubt; see the notes after the results.", "values": {"mean_charges_e": {"Rb": 0.88, "Na": 0.86, "Mn": 1.4, "Br": -0.71}, "mean_basin_volumes_Å3": {"Rb": 29.8, "Na": 8.6, "Mn": 11.4, "Br": 37.3}}, "structure": {"cell": {"a": 10.686}, "sites": [["Rb", "8c", 0.25, 0.25, 0.25], ["Na", "2a", 0, 0, 0], ["Mn", "6b", 0, 0.5, 0.5], ["Br", "12d", 0.25, 0, 0.5], ["Br", "12e", 0.2624, 0, 0]], "relaxed_in": "r²SCAN+U+rVV10 (U = 1.7 eV on Mn)", "starting_structure": "a calculated one from the Alexandria database"}, "ground_state": {"method": "r²SCAN+U+rVV10", "program": "our DFT code", "energy_above_hull_meV_per_atom": 27, "magnetic_order": "ferromagnetic"}, "notes_on_the_results": {"notes": ["The remaining notes are on the crystal's structure and ground state.", "The ground state's Fermi level lies about 0.2 eV below a gap of about 3.0 eV, with 1 hole between them for every 20 atoms. A functional without exact exchange, or a high symmetry, can spread out a carrier that the real crystal traps.", "The crystal comes out as a metal with its U, which suits insulators: a U favours moments, and an order of charges or orbitals that would open a gap can be missed."]}, "run_times": {"this_property": ["Our DFT code, r²SCAN+U+rVV10 single point with Bader charges (20 atoms, 256 k-points, spin-polarised): 51 s on 16 vCPUs (Intel Xeon)."]}}